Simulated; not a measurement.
{"formula": "Ba2Ag4Ga3Al", "space_group": "P-4m2", "property": "orbital make-up of the electronic states", "method": {"name": "r²SCAN, with Löwdin's projections of the states", "program": "our DFT code", "known_error": "In our tests on 61 crystals, our DFT code and VASP agreed within 0.05 eV on a centre and 1 point on a share nine times in ten, but another choice of orbitals often changes a share by 10 to 60% of itself, and typically moves a centre by 0.1 eV, or by 0.3 for an early metal's d and 0.7 for a metal's p."}, "notes": ["Our DFT code projects the states on free atoms' orbitals, made orthogonal by Löwdin's method, and our own script averages over energy, so counts and shares are approximate.", "A shell's centre is the mean energy of the middle 80% of its filled states, over all its element's atoms, and its marks are the means around their 10% and 90% points. Its count includes its share of the bonds, so a formally empty shell has one too.", "Energies are from the Fermi level, and states are counted down to −12 eV, or −17 for Ba 5p, Ga 4s, Ga 4p and Al 3p. A shell may have gaps between its marks, so its centre is a mean and needn't be a level. Weight in a distant band can pull a mark far out, and the centre too.", "Densities of states are of both spins, and are converged to about 5%, except beside narrow peaks and in dips. Those at the Fermi level are averaged over about 0.1 eV, so beside a steep edge they take in its tail.", "The rest of the states lies in shells that aren't named, such as most elements' outer s, or in no orbital, as between the atoms. Most metals' empty p shells aren't projected on, so their neighbours' counts and shares take in part of that weight.", "The empty d shell of Ba is projected on for the shares, and not for the counts.", "The d shell of Ba is wide enough to take in part of the neighbours' states, so its weight at the Fermi level can be too high.", "These states are calculated without spin–orbit coupling, which would split Ba 5p."], "structure": {"cell": {"a": 4.613, "c": 11.038}, "sites": [["Ba", "2g", 0, 0.5, 0.2491], ["Ag", "1a", 0, 0, 0], ["Ag", "1b", 0.5, 0.5, 0], ["Ag", "2g", 0, 0.5, 0.6264], ["Ga", "1c", 0.5, 0.5, 0.5], ["Ga", "2g", 0, 0.5, 0.8793], ["Al", "1d", 0, 0, 0.5]], "relaxed_in": "r²SCAN", "starting_structure": "a calculated one from the Alexandria database"}, "values": {"filled_shells": {"Ba 5p": {"electrons_per_atom": 6.0, "centre_eV": -13.54, "lower_mark_eV": -13.7, "upper_mark_eV": -12.9}, "Ag 4d": {"electrons_per_atom": 9.8, "centre_eV": -5.15, "lower_mark_eV": -5.9, "upper_mark_eV": -4.4}, "Ga 4s": {"electrons_per_atom": 1.5, "centre_eV": -6.04, "lower_mark_eV": -7.8, "upper_mark_eV": -1.8}, "Ga 4p": {"electrons_per_atom": 2.6, "centre_eV": -2.15, "lower_mark_eV": -6.1, "upper_mark_eV": -0.2}, "Al 3p": {"electrons_per_atom": 2.4, "centre_eV": -2.38, "lower_mark_eV": -6.9, "upper_mark_eV": -0.2}}, "states_at_the_fermi_level_per_eV_per_atom": 0.59, "mean_states_per_eV_per_atom_in_ranges_from_the_fermi_level": {"−1.5 to 0 eV": 0.47, "−0.3 to 0 eV": 0.65, "0 to 0.3 eV": 0.56, "0 to 1.5 eV": 0.43}, "shares_at_the_fermi_level_percent": {"Ga 4p": 47, "Ba 5d": 24, "Al 3p": 12, "Ag 4d": 5, "Ga 4s": 2, "the rest": 9}, "states_at_the_fermi_level_per_eV_per_atom_of_its_element": {"Ba 5d": 0.71, "Ag 4d": 0.074, "Ga 4s": 0.043, "Ga 4p": 0.93, "Al 3p": 0.7}}, "ground_state": {"method": "r²SCAN", "program": "our DFT code", "energy_above_hull_meV_per_atom": 76, "magnetic_order": "none"}, "notes_on_the_results": {"notes": ["Within 1.5 eV of the Fermi level the density of states, per eV and atom and averaged over about 0.1 eV, is highest (0.67) at −0.10 eV. It stays above half of that from −1.48 to +1.28 eV. Within 1.5 eV of the Fermi level it is lowest (0.31) at +1.40 eV."]}, "run_times": {"this_property": ["Our DFT code, r²SCAN single point with density of states, 2 runs (10 atoms, 256 k-points, 1,176-point k-mesh for the density of states): 32 to 40 s each on 16 vCPUs (AMD EPYC).", "Of these, the runs added for the analysis of the shells (methods run: r²SCAN) used 8.5 vCPU-minutes.", "Of these, the runs added for the analysis of the Fermi level (methods run: r²SCAN) used 11 vCPU-minutes.", "A calculation may also rest on runs that weren't added for it."]}}